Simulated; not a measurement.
{"formula": "In3GaP4", "space_group": "P-43m", "property": "point defect", "of": {"defect": "V on Ga's site"}, "method": {"name": "r²SCAN supercell at one k-point, searched from several starting structures in PBEsol, corrected for its size, and set against HSE06's band edges", "program": "VASP 6.6.1, with our DFT code for the band edges and the permittivity, and pydefect 0.10.1 for the correction", "known_error": "Twenty-nine levels of Ti to Cu, nearly all in tetrahedral semiconductors, were 0.2 eV from measured ones on average, but both in gaps of over 3.5 eV were 0.8 too high; formation energies were 0.5 eV off for Schottky and Frenkel pairs, nearly all in halides, and a like calculation of neutral oxygen vacancies was 0.8 eV off."}, "notes": ["Where V has a partly filled d or f shell, its levels are less sure, since r²SCAN misplaces such a shell.", "The remaining notes are on the crystal's structure and ground state.", "The gap in r²SCAN is typically 20 to 30% too narrow, by our tests."], "caution": "Some of these results are doubtful; see the notes after them.", "values": {"host_band_gap_eV": 1.57, "stable_charges": [1, 0, -1], "transition_levels": [{"charges": "+1/0", "above_valence_band_eV": 0.07, "below_conduction_band_eV": 1.5}, {"charges": "0/-1", "above_valence_band_eV": 1.56, "below_conduction_band_eV": 0.01}], "formation_energy_with_fermi_level_at_valence_band_top_eV": {"+2": 1.46, "+1": 1.28, "0": 1.35, "-1": 2.92, "-2": 5.3}, "formation_energy_with_fermi_level_in_mid_gap_eV": 1.35, "growth_for_these_energies": {"favours_the_defect": "most", "chemical_potentials_from_elements_at_0_K_eV": {"V": -1.08, "Ga": -0.3}, "in_equilibrium_with": ["the phases into which the crystal would decompose, in its place", "solid InP from the Materials Project", "solid VP from the Materials Project"]}, "unpaired_electrons": {"+1": 1, "0": 2, "-1": 3}}, "structure": {"cell": {"a": 5.792}, "sites": [["In", "3c", 0, 0.5, 0.5], ["Ga", "1a", 0, 0, 0], ["P", "4e", 0.2388, 0.2388, 0.2388]], "relaxed_in": "r²SCAN", "starting_structure": "a calculated one from the Alexandria database"}, "ground_state": {"method": "r²SCAN", "program": "our DFT code", "energy_above_hull_meV_per_atom": 19, "magnetic_order": "none"}, "notes_on_the_results": {"notes": ["Charges from +2 to −4 were calculated, in a supercell of 48 atoms whose images lie 10.0 Å apart. There, at one mean-value k-point, away from Γ, VASP relaxed 32 defect structures with PBEsol, and then, with r²SCAN, the best at each charge that the defect held. A relaxation stops, often at its first step in the second functional, once it is predicted to gain under 4 meV more in the first or 8 meV in the second, and that gain is counted. One that runs out of steps may have up to 50 meV left. The size correction (after Kumagai and Oba) uses a static permittivity of 12.5.", "Aligned by the mean electrostatic potential, HSE06's valence-band top lies 0.24 eV below r²SCAN's, and its conduction-band bottom 0.11 eV above r²SCAN's, whose gap is 1.22 eV with the supercell's settings. Unless it is said below, a deep level stays put while those edges move, so its depth changes by that edge's shift.", "At a charge of +1, with one unpaired electron and 80% of the atoms' spin on one V, it has 4 P at 2.35 Å, where Ga had 4 P at 2.40 Å. At a charge of 0, with two unpaired electrons and 87% of the atoms' spin on one V, it has 4 P at 2.40 Å, where Ga had 4 P at 2.40 Å. At a charge of −1, with three unpaired electrons and 85% of the atoms' spin on one V, it has 4 P at 2.42 Å, where Ga had 4 P at 2.40 Å.", "These energies put the crystal 19 meV per atom above its competing phases of other formulas, which is within the functional's error, so it is taken as level with them, which narrows the chemical potentials' range or fixes them.", "With the Fermi level at the valence-band top, the formation energy is 8.08 eV at a charge of −3 and 12.02 eV at −4. By these runs those charges are never stable, and in a larger cell the defect may not keep them.", "At a charge of +2 and −2, where it isn't stable, the last carriers may be the band's own, which only so small a cell holds near the defect. The level (+1/0) lies inside r²SCAN's own valence band, and would leave the gap if it moved with that edge to HSE06's. The level (0/−1) lies inside r²SCAN's own conduction band, and would leave the gap if it moved with that edge to HSE06's. The level (+1/0) lies so near the valence-band top that the charge +1 may not be stable. The level (0/−1) lies so near the conduction-band bottom that the charge −1 may not be stable. Only the nearest neighbours are listed, so longer bonds may be left out."]}, "run_times": {"this_property": ["Our DFT code, r²SCAN single point (8 atoms, 54 k-points): 4 s on 4 vCPUs (Intel Xeon 6975P-C).", "Our DFT code, HSE06 single point with band energies (8 atoms, 5×5×5 k-mesh, bands at 2 k-points): 37 s on 16 vCPUs (AMD EPYC).", "Our DFT code, r²SCAN single point with band energies (8 atoms, 5×5×5 k-mesh, bands at 4 k-points): 7 s on 4 vCPUs (AMD EPYC).", "Our DFT code, r²SCAN DFPT Γ-point phonons, permittivity and Born charges with their ground state (8 atoms, 108 k-points, 500-point k-mesh for the density and further k-points of its own for the field's response): 28 s on 16 vCPUs (AMD EPYC).", "pydefect, finite-size charge corrections, 33 runs: 2 to 3 s each on 4 vCPUs (AMD EPYC), summing to 67 s.", "Its runs, timed or not, include those on the perfect crystal, and any on an element, but not those behind its hull of competing phases."]}}